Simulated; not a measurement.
{"formula": "Bi4O5I2", "space_group": "P2_1", "property": "refractive index and optical absorption", "method": {"name": "r²SCAN by independent particles, moved to HSE06's gap, without excitons, local fields, phonons or spin–orbit coupling", "program": "dft", "known_error": "In our tests on 54 crystals with direct gaps over 1.2 eV, it missed the refractive index measured below the gap by 3% on average, while Abbe numbers were about a quarter too high, and absorption near the edge was often only half the measured."}, "notes": ["If p, d or f levels of Bi and I form a band edge, spin–orbit coupling mixes them, which can brighten a weak or forbidden transition, though not one that parity forbids, and can shrink the spread between polarisations.", "The onsets share the error of HSE06's gap. In our tests on 56 compounds of Tl, Pb or Bi, HSE06 without spin–orbit coupling missed the measured gap by 0.5 eV on average, and was usually too wide.", "Coordinates of k are in the reciprocal axes of the conventional cell.", "The remaining notes are on the crystal's structure and ground state.", "With spin–orbit coupling a gap in r²SCAN is usually too narrow, so it needn't be nearer the real one than the gap without."], "caution": "Some of these results are doubtful; see the notes after them.", "values": {"refractive_index_at_long_wavelengths": 2.4, "electronic_permittivity": 5.77, "refractive_index_at_589_nm": 2.54, "refractive_index_at_589_nm_by_polarisation": {"at 23° from a": 2.49, "at 33° from c": 2.55, "along b": 2.57}, "birefringence_at_long_wavelengths": 0.058, "birefringence_at_589_nm": 0.071, "abbe_number": 14, "onset_of_direct_absorption_at_1_per_μm_eV": 3.48, "onset_above_band_gap_eV": 0.27, "onset_of_direct_absorption_at_10_per_μm_eV": 3.83, "direct_absorption_at_589_nm_per_μm": 0, "efficiency_of_an_ideal_solar_cell_0.5_μm_thick_by_direct_absorption_percent": 1.3}, "structure": {"cell": {"a": 11.437, "b": 5.74, "c": 15.093, "beta": 100.44}, "sites": [["Bi", "2a", 0.0745, 0, 0.2132], ["Bi", "2a", 0.0891, 0.0294, 0.957], ["Bi", "2a", 0.1213, 0.9126, 0.7031], ["Bi", "2a", 0.233, 0.4294, 0.3617], ["Bi", "2a", 0.2293, 0.4679, 0.1126], ["Bi", "2a", 0.27, 0.4143, 0.8533], ["Bi", "2a", 0.4081, 0.9193, 0.296], ["Bi", "2a", 0.427, 0.917, 0.5398], ["O", "2a", 0.0556, 0.366, 0.2788], ["O", "2a", 0.0803, 0.7049, 0.0875], ["O", "2a", 0.0828, 0.2025, 0.0931], ["O", "2a", 0.1403, 0.1549, 0.8092], ["O", "2a", 0.1375, 0.655, 0.8043], ["O", "2a", 0.1809, 0.3802, 0.9638], ["O", "2a", 0.2566, 0.165, 0.2574], ["O", "2a", 0.2546, 0.6803, 0.2597], ["O", "2a", 0.4239, 0.1557, 0.4192], ["O", "2a", 0.4252, 0.6768, 0.4197], ["I", "2a", 0.1015, 0.8878, 0.4383], ["I", "2a", 0.2753, 0.41, 0.615], ["I", "2a", 0.3775, 0.8998, 0.0437], ["I", "2a", 0.445, 0.9119, 0.7776]], "relaxed_in": "r²SCAN", "starting_structure": "a measured one from the Crystallography Open Database"}, "measured": ["The measured optical gap is 2.39 eV, from a Tauc plot for an indirect gap, at an unstated temperature, by diffuse reflectance, on a powder of nanosheets, taken here to be of the form with space group P2_1 (Yin et al., RSC Advances, 2019).", "A measured optical gap includes the effect of vibrations, which usually narrow it, by as much as 1 eV in the widest gaps. The exciton's binding lowers it too, and only some calculations include that. It can lie above a calculated one where the gap is indirect or forbidden, or where it is read from a Tauc plot, which depends on the kind of transition that is assumed."], "ground_state": {"method": "r²SCAN", "program": "dft", "energy_above_hull_meV_per_atom": 0, "magnetic_order": "none"}, "notes_on_the_results": {"notes": ["Every transition is moved up by 0.48 eV, which makes the least direct gap 3.33 eV, as in HSE06. The band gap in HSE06 is 3.20 eV, and without phonons nothing is absorbed between the two.", "The transition across r²SCAN's least direct gap, at the zone-boundary point k = (0.5, 0, −0.5), is forbidden or nearly so: its Kane energy 2|p|²/m is under 0.01 eV. The first transition at that point whose mean Kane energy is 1 eV or more lies 0.30 eV higher.", "Some polarisation reaches 1 per μm at 3.44 eV, and at 3.58 eV all of them do, a spread of 0.14 eV. The first polarisation lies at 40° from a and the last along b, 90° apart.", "Up to 10 eV, the mean ε₂, smoothed by 0.1 eV, has a peak of 10 at 5.6 eV.", "Spin–orbit coupling, which is left out, narrows the least direct gap by 0.64 eV, and may move the onsets by as much. The Abbe number would be lower, with the edge so near to blue light. A solar cell's efficiency could be far from this one.", "The remaining notes are on the crystal's structure and ground state.", "The ground state's band edges weren't searched for again with spin–orbit coupling, so its gap with that may be too wide.", "Without spin–orbit coupling, a wide gap in r²SCAN of an oxide of Bi is typically within about 10% of the measured edge of absorption."]}, "run_times": {"this_property": ["HSE06 single point with band energies (44 atoms, 8 k-points, bands at 5 k-points): 2.5 min on 32 vCPUs (Intel Xeon).", "r²SCAN single point with independent-particle optics (44 atoms, 24 k-points, 12-point k-mesh for the optics, 430 bands, k·p interpolation between the k-points): 79 s on 16 vCPUs (AMD EPYC).", "r²SCAN single point with independent-particle optics (44 atoms, 24 k-points, 1 k-point for the optics, 83 empty bands): 46 s on 16 vCPUs (AMD EPYC).", "Together these used 1.9 vCPU-hours."]}}